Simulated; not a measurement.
{"material": "Rh₂Sn on AlN(0001)", "family": "contacts to nitride semiconductors", "design": {"semiconductor": "AlN", "face": "(0001)", "contact": "Rh2Sn"}, "name": "Rh₂Sn on AlN(0001)", "semiconductor": "AlN", "semiconductor_face": "(0001)", "contact": "Rh2Sn", "contact_structure": "relaxed from COD 1522864", "contact_space_group": "Pnma", "spin": "none, so any magnetic order is left out", "terminating_element": null, "segregated_element": null, "method": "Periodic cells of alternating semiconductor and contact, each with two interfaces and its own orientation of the contact, which takes the strain. The learned potential PET-MAD chose each cell's endings and arrangement. Our DFT code then relaxed all but the semiconductor's middle in r²SCAN (PAW, 480 eV). A barrier joins r²SCAN's Fermi level to the bulk's HSE06 band edges through the electrostatic potential in that middle, with spin–orbit coupling in the valence edge. It is the named face's, and the interface energy is the mean of that face's and the opposite one's. The interface energy is against the bulk semiconductor and the strained contact, whose strain energy is the learned potential's, at the chemical potentials given, which are in the middle of any range that is left free, and against the pure element for any added atoms. That with no reservoir has each cell at the potentials that favour it least, of those that the two crystals allow. A relaxation has settled once its forces are under 0.12 eV/Å and the next step promises under 0.03 eV, or once they are under 0.35 eV/Å and two steps have gained under 0.03 eV.", "check_against_measurements": {"summary": "This method failed its comparison with measurements on such contacts. Against published electron barriers of 13 contacts on GaN and AlN, it was 1.16 eV off (root mean square), though studies of n-type and p-type layers differ by more than that among themselves. Within one study, the difference between two contacts was 1.00 eV off, which is worse than the 0.42 eV of predicting none. AlGaN₂, BN, most compounds and interface energies are unchecked. That comparison came before the search was made to favour stoichiometric faces, and a rerun of most of its cases was still worse than predicting none. The calculated gaps of GaN and AlN are 3.15 and 5.61 eV, against a measured 3.43 (Liu et al., MRS Proceedings) and 6.02 (Physical Review B 82, 075208, 2010). So these values are this method's, and aren't known to be a real contact's.", "properties": {}}, "notes": ["on this polar face the barrier is rough, as the potential's slope in the semiconductor's middle is followed in a straight line to the face", "every interface is clean and at 0 K; the search lets the outer 3 to 4 Å of each crystal mix, which for a reactive metal can take up most or all of the contact, as that may be only 11 Å thick", "the search is short and can miss the lowest arrangement, and the barriers have no image lowering or band bending", "the k-mesh is shifted to leave out the zone's centre, so states at a band's very edge aren't sampled; a negative barrier means that the Fermi level lies in the band, and its size is rough", "VASP supplied the band edges' small steps from the k-mesh to the true extrema, and the spin–orbit shift", "in choosing the cells, any more or less N than a stoichiometric face has was priced at whichever end of the semiconductor's range of chemical potentials favours it least", "the search could add or remove outer atoms, so the element that meets the contact needn't be the one that usually ends this face"], "electron_barrier_eV": 2.51, "hole_barrier_eV": 3.1, "hse06_band_gap_eV": 5.61, "interface_energy_J_per_m2": 2.23, "interface_energy_with_no_reservoir_J_per_m2": 2.32, "values_are": "means over the cells", "cells_without_a_result": 0, "barrier_standard_error_eV": 0.19, "barrier_standard_error_is": "from the 0.27 eV by which such a contact's cells usually scatter", "chemical_potentials_against_the_elements_eV": {"Al": -1.63, "N": -1.63, "Rh": -0.31, "Sn": -0.62}, "cells": [{"contact_face": "(011)", "contact_strains_percent": [2.5, -3.0], "area_angstrom2": 50.1, "formula": "Al54N54Rh29Sn16", "electron_barrier_eV": 2.41, "hole_barrier_eV": 3.2, "interface_energy_J_per_m2": 2.14, "rough_electron_barrier_at_the_opposite_face_eV": 3.38, "k_mesh": [6, 4, 1], "largest_force_eV_per_angstrom": 0.05, "relaxation_settled": true, "thickest_mixed_layer_angstrom": 0.0, "contact_atoms": 45, "contact_atoms_over_3.6_angstrom_from_the_semiconductors": 33, "structure_from_the_learned_potential": {"lattice_angstrom": [[0.0, 5.38, 0.0], [-9.318, 0.0, 0.0], [0.435, -1.705, 37.403]], "species": ["Rh", "Rh", "Rh", "Rh", "Rh", "Sn", "Sn", "Rh", "Rh", "Sn", "Sn", "N", "N", "N", "N", "N", "N", "Al", "Al", "Al", "Al", "Al", "Al", "N", "N", "N", "N", "N", "N", "Al", "Al", "Al", "Al", "Al", "Al", "N", "N", "N", "N", "N", "N", "Al", "Al", "Al", "Al", "Al", "Al", "N", "N", "N", "N", "N", "N", "Al", "Al", "Al", "Al", "Al", "Al", "N", "N", "N", "N", "N", "N", "Al", "Al", "Al", "Al", "Al", "Al", "N", "N", "N", "N", "N", "N", "Al", "Al", "Al", "Al", "Al", "Al", "N", "N", "N", "N", "N", "N", "Al", "Al", "Al", "Al", "Al", "Al", "N", "N", "N", "N", "N", "N", "Al", "Al", "Al", "Al", "Al", "Al", "N", "N", "N", "N", "N", "N", "Al", "Al", "Al", "Al", "Al", "Al", "Rh", "Rh", "Rh", "Rh", "Sn", "Sn", "Sn", "Sn", "Rh", "Rh", "Rh", "Rh", "Rh", "Rh", "Rh", "Rh", "Sn", "Sn", "Sn", "Sn", "Rh", "Rh", "Rh", "Rh", "Rh", "Rh", "Rh", "Rh", "Sn", "Sn", "Sn", "Sn", "Rh", "Rh"], "cartesian_positions_angstrom": [[-5.571, 1.453, -14.623], [-0.866, 4.4, -14.489], [-5.292, 4.123, -14.498], [-0.355, 1.764, -14.18], [-7.608, 5.211, -13.572], [-7.529, 2.656, -12.732], [-2.17, 2.762, -12.541], [-2.934, 5.341, -12.516], [-4.785, 2.705, -12.353], [-0.371, 0.092, -12.174], [-5.493, 0.111, -12.175], [-7.778, 2.683, -10.353], [-1.566, 2.688, -10.312], [-3.101, 5.366, -10.26], [-4.665, 2.685, -10.208], [-0.016, 0.006, -10.141], [-6.173, -0.001, -10.162], [-3.117, 1.769, -9.701], [-7.739, 4.457, -9.695], [-0.006, 1.845, -9.674], [-1.602, 4.452, -9.638], [-6.222, 1.821, -9.67], [-4.613, 4.449, -9.616], [-7.762, 4.475, -7.792], [-3.101, 1.784, -7.78], [-0.001, 1.808, -7.781], [-1.558, 4.472, -7.756], [-6.226, 1.802, -7.767], [-4.646, 4.477, -7.736], [-9.315, 0.001, -7.193], [-6.212, 0.001, -7.184], [-1.561, 2.682, -7.165], [-4.657, 2.678, -7.171], [-7.767, 2.695, -7.163], [-3.102, 0.002, -7.156], [-6.216, 5.378, -5.281], [-7.768, 2.691, -5.27], [-3.102, 5.379, -5.264], [-4.658, 2.685, -5.272], [0.002, 0.001, -5.288], [-1.554, 2.686, -5.271], [-7.766, 4.485, -4.681], [-0.001, 1.791, -4.68], [-4.661, 4.481, -4.684], [-6.213, 1.79, -4.681], [-1.549, 4.482, -4.681], [-3.107, 1.792, -4.674], [-7.765, 4.483, -2.781], [0.0, 1.793, -2.781], [-4.659, 4.483, -2.781], [-6.212, 1.793, -2.781], [-1.553, 4.483, -2.781], [-3.106, 1.793, -2.781], [-6.212, 5.38, -2.193], [-7.765, 2.69, -2.193], [-3.106, 5.38, -2.193], [-4.659, 2.69, -2.193], [0.0, 0.0, -2.193], [-1.553, 2.69, -2.193], [-6.212, 5.38, -0.294], [-7.765, 2.69, -0.294], [-3.106, 5.38, -0.294], [-4.659, 2.69, -0.294], [0.0, 0.0, -0.294], [-1.553, 2.69, -0.294], [-7.765, 4.483, 0.294], [0.0, 1.793, 0.294], [-4.659, 4.483, 0.294], [-6.212, 1.793, 0.294], [-1.553, 4.483, 0.294], [-3.106, 1.793, 0.294], [-7.765, 4.483, 2.193], [0.0, 1.793, 2.193], [-4.659, 4.483, 2.193], [-6.212, 1.793, 2.193], [-1.553, 4.483, 2.193], [-3.106, 1.793, 2.193], [-6.212, 5.38, 2.781], [-7.765, 2.69, 2.781], [-3.106, 5.38, 2.781], [-4.659, 2.69, 2.781], [0.0, 0.0, 2.781], [-1.553, 2.69, 2.781], [-6.211, 5.381, 4.69], [-7.766, 2.688, 4.694], [-3.104, 5.381, 4.685], [-4.657, 2.69, 4.696], [-0.002, 0.001, 4.687], [-1.554, 2.69, 4.699], [-7.767, 4.486, 5.252], [-0.001, 1.79, 5.263], [-4.654, 4.487, 5.256], [-6.211, 1.794, 5.26], [-1.554, 4.488, 5.262], [-3.106, 1.787, 5.266], [-7.768, 4.487, 7.163], [-4.651, 4.491, 7.168], [-1.554, 4.494, 7.178], [-6.211, 1.796, 7.186], [-9.317, 1.789, 7.19], [-3.107, 1.784, 7.195], [-1.555, 2.704, 7.719], [-7.767, 2.704, 7.709], [-4.655, 2.708, 7.723], [-6.211, 5.368, 7.73], [-9.315, 5.368, 7.758], [-3.106, 5.366, 7.771], [-1.56, 2.704, 9.636], [-6.219, 5.375, 9.645], [-4.656, 2.713, 9.646], [-7.768, 2.724, 9.642], [-9.298, 5.367, 9.694], [-3.106, 5.342, 9.713], [-6.196, 1.788, 10.12], [-3.108, 1.822, 10.142], [-0.026, 1.799, 10.148], [-7.738, 4.504, 10.342], [-1.505, 4.454, 10.371], [-4.722, 4.47, 10.371], [-7.768, 2.452, 11.93], [-3.123, 0.273, 11.994], [-5.705, 4.423, 12.793], [-1.05, 3.753, 12.843], [-5.281, 1.711, 12.911], [-0.683, 1.089, 12.952], [-7.96, 3.886, 14.099], [-3.296, 4.238, 14.183], [-7.632, 1.076, 14.286], [-2.984, 1.663, 14.382], [-0.888, 5.223, 15.368], [-5.538, 2.927, 15.326], [-5.214, 0.24, 15.464], [-0.537, 2.537, 15.5], [-3.01, 3.655, 16.732], [-7.739, 4.442, 16.646], [-7.475, 1.702, 16.769], [-2.811, 1.029, 16.887], [-0.648, 3.755, 17.944], [-5.323, 4.36, 17.82], [-0.401, 0.998, 17.986], [-5.083, 1.752, 17.972], [-2.914, 5.181, 19.243], [-7.656, 2.879, 19.15], [-7.245, 0.229, 19.2], [-2.614, 2.505, 19.426], [-5.044, 3.689, 20.336], [-0.606, 4.298, 20.542], [-0.345, 1.507, 20.546], [-4.898, 1.078, 20.505], [-2.773, 3.769, 22.023], [-7.426, 4.28, 21.427], [-2.562, 0.992, 22.051], [-7.259, 1.604, 21.789]]}, "structure_relaxed_in_r2scan": {"lattice_angstrom": [[0.0, 5.38, 0.0], [-9.318, 0.0, 0.0], [0.405, -1.73, 37.412]], "species": ["Rh", "Rh", "Rh", "Rh", "Rh", "Sn", "Sn", "Rh", "Rh", "Sn", "Sn", "N", "N", "N", "N", "N", "N", "Al", "Al", "Al", "Al", "Al", "Al", "N", "N", "N", "N", "N", "N", "Al", "Al", "Al", "Al", "Al", "Al", "N", "N", "N", "N", "N", "N", "Al", "Al", "Al", "Al", "Al", "Al", "N", "N", "N", "N", "N", "N", "Al", "Al", "Al", "Al", "Al", "Al", "N", "N", "N", "N", "N", "N", "Al", "Al", "Al", "Al", "Al", "Al", "N", "N", "N", "N", "N", "N", "Al", "Al", "Al", "Al", "Al", "Al", "N", "N", "N", "N", "N", "N", "Al", "Al", "Al", "Al", "Al", "Al", "N", "N", "N", "N", "N", "N", "Al", "Al", "Al", "Al", "Al", "Al", "N", "N", "N", "N", "N", "N", "Al", "Al", "Al", "Al", "Al", "Al", "Rh", "Rh", "Rh", "Rh", "Sn", "Sn", "Sn", "Sn", "Rh", "Rh", "Rh", "Rh", "Rh", "Rh", "Rh", "Rh", "Sn", "Sn", "Sn", "Sn", "Rh", "Rh", "Rh", "Rh", "Rh", "Rh", "Rh", "Rh", "Sn", "Sn", "Sn", "Sn", "Rh", "Rh"], "cartesian_positions_angstrom": [[-5.52, 1.48, -14.606], [-0.831, 4.404, -14.47], [-5.177, 4.159, -14.468], [-0.303, 1.77, -14.162], [-7.541, 5.177, -13.539], [-7.529, 2.636, -12.72], [-2.191, 2.714, -12.558], [-2.934, 5.262, -12.516], [-4.793, 2.805, -12.309], [-0.348, 0.089, -12.19], [-5.456, 0.214, -12.144], [-7.775, 2.688, -10.323], [-1.574, 2.684, -10.302], [-3.102, 5.369, -10.236], [-4.666, 2.686, -10.141], [-0.016, 0.008, -10.15], [-6.156, 0.018, -10.139], [-3.115, 1.773, -9.684], [-7.732, 4.47, -9.709], [-0.01, 1.847, -9.678], [-1.6, 4.452, -9.651], [-6.225, 1.832, -9.641], [-4.61, 4.455, -9.599], [-7.762, 4.479, -7.789], [-3.1, 1.783, -7.754], [-0.003, 1.807, -7.774], [-1.557, 4.47, -7.752], [-6.23, 1.803, -7.735], [-4.646, 4.483, -7.71], [-9.315, 0.001, -7.198], [-6.215, 0.002, -7.179], [-1.558, 2.683, -7.165], [-4.656, 2.68, -7.169], [-7.772, 2.699, -7.165], [-3.097, 0.001, -7.153], [-6.216, 5.378, -5.27], [-7.771, 2.695, -5.265], [-3.102, 5.38, -5.255], [-4.659, 2.684, -5.263], [0.001, 0.002, -5.285], [-1.552, 2.688, -5.264], [-7.767, 4.486, -4.684], [-0.001, 1.792, -4.684], [-4.66, 4.481, -4.688], [-6.215, 1.792, -4.686], [-1.548, 4.483, -4.684], [-3.106, 1.793, -4.679], [-7.765, 4.483, -2.781], [0.0, 1.793, -2.781], [-4.659, 4.483, -2.781], [-6.212, 1.793, -2.781], [-1.553, 4.483, -2.781], [-3.106, 1.793, -2.781], [-6.212, 5.38, -2.193], [-7.765, 2.69, -2.193], [-3.106, 5.38, -2.193], [-4.659, 2.69, -2.193], [0.0, 0.0, -2.193], [-1.553, 2.69, -2.193], [-6.212, 5.38, -0.294], [-7.765, 2.69, -0.294], [-3.106, 5.38, -0.294], [-4.659, 2.69, -0.294], [0.0, 0.0, -0.294], [-1.553, 2.69, -0.294], [-7.765, 4.483, 0.294], [0.0, 1.793, 0.294], [-4.659, 4.483, 0.294], [-6.212, 1.793, 0.294], [-1.553, 4.483, 0.294], [-3.106, 1.793, 0.294], [-7.765, 4.483, 2.193], [0.0, 1.793, 2.193], [-4.659, 4.483, 2.193], [-6.212, 1.793, 2.193], [-1.553, 4.483, 2.193], [-3.106, 1.793, 2.193], [-6.212, 5.38, 2.781], [-7.765, 2.69, 2.781], [-3.106, 5.38, 2.781], [-4.659, 2.69, 2.781], [0.0, 0.0, 2.781], [-1.553, 2.69, 2.781], [-6.212, 5.381, 4.684], [-7.767, 2.687, 4.686], [-3.105, 5.381, 4.678], [-4.657, 2.689, 4.687], [-0.002, 0.0, 4.681], [-1.555, 2.69, 4.692], [-7.769, 4.484, 5.26], [-0.002, 1.788, 5.272], [-4.654, 4.487, 5.263], [-6.211, 1.795, 5.268], [-1.556, 4.488, 5.27], [-3.107, 1.786, 5.276], [-7.77, 4.483, 7.158], [-4.65, 4.492, 7.159], [-1.559, 4.491, 7.171], [-6.212, 1.798, 7.178], [-9.318, 1.784, 7.183], [-3.11, 1.782, 7.188], [-1.557, 2.701, 7.738], [-7.77, 2.7, 7.736], [-4.655, 2.711, 7.744], [-6.211, 5.368, 7.739], [-9.318, 5.362, 7.779], [-3.107, 5.365, 7.801], [-1.561, 2.698, 9.626], [-6.219, 5.38, 9.626], [-4.658, 2.725, 9.644], [-7.771, 2.716, 9.64], [-9.304, 5.355, 9.69], [-3.108, 5.344, 9.719], [-6.19, 1.784, 10.136], [-3.112, 1.834, 10.175], [-0.035, 1.784, 10.18], [-7.73, 4.508, 10.35], [-1.503, 4.436, 10.408], [-4.738, 4.48, 10.409], [-7.76, 2.451, 11.915], [-3.106, 0.313, 12.007], [-5.711, 4.466, 12.879], [-1.081, 3.729, 12.922], [-5.287, 1.731, 12.924], [-0.679, 1.08, 12.97], [-7.975, 3.853, 14.11], [-3.32, 4.289, 14.197], [-7.656, 1.05, 14.285], [-3.007, 1.713, 14.392], [-0.934, 5.21, 15.402], [-5.572, 2.944, 15.347], [-5.201, 0.276, 15.52], [-0.519, 2.508, 15.523], [-3.052, 3.628, 16.73], [-7.753, 4.458, 16.652], [-7.47, 1.703, 16.78], [-2.824, 1.017, 16.891], [-0.676, 3.754, 17.927], [-5.34, 4.382, 17.836], [-0.406, 1.002, 18.016], [-5.085, 1.784, 18.021], [-2.925, 5.149, 19.228], [-7.675, 2.908, 19.145], [-7.218, 0.249, 19.238], [-2.585, 2.491, 19.422], [-5.031, 3.669, 20.342], [-0.56, 4.322, 20.516], [-0.262, 1.537, 20.57], [-4.867, 1.055, 20.536], [-2.714, 3.729, 22.002], [-7.406, 4.272, 21.473], [-2.494, 0.947, 21.907], [-7.181, 1.597, 21.812]]}}, {"contact_face": "(001)", "contact_strains_percent": [-2.0, -3.0], "area_angstrom2": 66.8, "formula": "Al72N72Rh47Sn24", "electron_barrier_eV": 2.61, "hole_barrier_eV": 3.0, "interface_energy_J_per_m2": 2.32, "rough_electron_barrier_at_the_opposite_face_eV": 3.97, "k_mesh": [6, 2, 1], "largest_force_eV_per_angstrom": 0.095, "relaxation_settled": true, "thickest_mixed_layer_angstrom": 0.0, "contact_atoms": 71, "contact_atoms_over_3.6_angstrom_from_the_semiconductors": 50, "structure_from_the_learned_potential": {"lattice_angstrom": [[0.0, 5.38, 0.0], [-12.424, 0.0, 0.0], [4.933, -0.861, 39.387]], "species": ["Rh", "Rh", "Rh", "Rh", "Rh", "Rh", "Sn", "Sn", "Sn", "Rh", "Rh", "Rh", "Rh", "Rh", "Sn", "Sn", "Rh", "Sn", "N", "N", "N", "N", "N", "N", "N", "N", "Al", "Al", "Al", "Al", "Al", "Al", "Al", "Al", "N", "N", "N", "N", "N", "N", "N", "N", "Al", "Al", "Al", "Al", "Al", "Al", "Al", "Al", "N", "N", "N", "N", "N", "N", "N", "N", "Al", "Al", "Al", "Al", "Al", "Al", "Al", "Al", "N", "N", "N", "N", "N", "N", "N", "N", "Al", "Al", "Al", "Al", "Al", "Al", "Al", "Al", "N", "N", "N", "N", "N", "N", "N", "N", "Al", "Al", "Al", "Al", "Al", "Al", "Al", "Al", "N", "N", "N", "N", "N", "N", "N", "N", "Al", "Al", "Al", "Al", "Al", "Al", "Al", "Al", "N", "N", "N", "N", "N", "N", "N", "N", "Al", "Al", "Al", "Al", "Al", "Al", "Al", "Al", "N", "N", "N", "N", "N", "N", "N", "N", "Al", "Al", "Al", "Al", "Al", "Al", "Al", "Al", "N", "N", "N", "N", "N", "N", "N", "N", "Al", "Al", "Al", "Al", "Al", "Al", "Al", "Al", "Rh", "Rh", "Rh", "Rh", "Rh", "Rh", "Rh", "Sn", "Sn", "Sn", "Rh", "Rh", "Rh", "Rh", "Sn", "Sn", "Sn", "Rh", "Rh", "Rh", "Rh", "Rh", "Rh", "Sn", "Sn", "Sn", "Rh", "Rh", "Rh", "Rh", "Rh", "Rh", "Sn", "Sn", "Sn", "Rh", "Rh", "Rh", "Rh", "Rh", "Rh", "Sn", "Sn", "Sn", "Rh", "Rh", "Rh", "Rh", "Rh", "Rh", "Sn", "Sn", "Sn"], "cartesian_positions_angstrom": [[-8.572, 3.52, -15.17], [-0.279, 3.487, -15.162], [-4.4, 3.504, -15.131], [-0.28, 0.821, -14.902], [-8.598, 0.84, -14.882], [-4.363, 0.82, -14.806], [-6.477, 2.099, -13.826], [-10.646, 2.138, -13.727], [-2.285, 2.127, -13.688], [-10.673, 4.733, -13.702], [-6.492, 4.751, -13.591], [-2.348, 4.739, -13.571], [-4.458, 2.742, -12.389], [-8.432, 2.735, -12.367], [-0.235, 0.12, -12.224], [-8.671, 0.041, -12.23], [-0.266, 2.845, -12.134], [-4.454, 0.082, -12.026], [-7.795, 2.679, -10.285], [-10.943, 2.689, -10.271], [-1.502, 2.681, -10.25], [-4.645, 2.685, -10.24], [-6.123, 5.356, -10.234], [-3.184, 5.362, -10.204], [-9.274, 5.372, -10.186], [-0.025, 0.014, -10.129], [-6.219, 1.78, -9.751], [-3.082, 1.799, -9.718], [-9.36, 1.825, -9.711], [-10.864, 4.45, -9.69], [-1.605, 4.451, -9.676], [-7.688, 4.447, -9.665], [-12.423, 1.817, -9.588], [-4.672, 4.416, -9.522], [-6.216, 1.795, -7.799], [-3.099, 1.794, -7.782], [-9.328, 1.804, -7.786], [-10.865, 4.485, -7.777], [-1.567, 4.48, -7.766], [-7.748, 4.478, -7.768], [-0.001, 1.795, -7.707], [-4.659, 4.463, -7.675], [-9.313, 0.006, -7.201], [-7.765, 2.684, -7.191], [-0.001, 5.371, -7.178], [-6.217, 0.011, -7.168], [-3.099, 0.008, -7.163], [-10.866, 2.696, -7.167], [-1.562, 2.692, -7.161], [-4.662, 2.66, -7.159], [-9.316, 0.001, -5.288], [-10.866, 2.692, -5.266], [-6.216, 5.384, -5.268], [-7.764, 2.687, -5.282], [-3.102, 5.383, -5.264], [-4.661, 2.677, -5.262], [0.0, -0.007, -5.273], [-1.558, 2.691, -5.263], [-10.867, 4.484, -4.685], [0.0, 1.791, -4.688], [-7.768, 4.481, -4.688], [-9.316, 1.791, -4.686], [-4.66, 4.48, -4.69], [-6.217, 1.792, -4.677], [-1.552, 4.483, -4.678], [-3.106, 1.791, -4.673], [-10.871, 4.483, -2.781], [0.0, 1.793, -2.781], [-7.765, 4.483, -2.781], [-9.318, 1.793, -2.781], [-4.659, 4.483, -2.781], [-6.212, 1.793, -2.781], [-1.553, 4.483, -2.781], [-3.106, 1.793, -2.781], [-9.318, 0.0, -2.193], [-10.871, 2.69, -2.193], [-6.212, 5.38, -2.193], [-7.765, 2.69, -2.193], [-3.106, 5.38, -2.193], [-4.659, 2.69, -2.193], [0.0, 0.0, -2.193], [-1.553, 2.69, -2.193], [-9.318, 0.0, -0.294], [-10.871, 2.69, -0.294], [-6.212, 5.38, -0.294], [-7.765, 2.69, -0.294], [-3.106, 5.38, -0.294], [-4.659, 2.69, -0.294], [0.0, 0.0, -0.294], [-1.553, 2.69, -0.294], [-10.871, 4.483, 0.294], [0.0, 1.793, 0.294], [-7.765, 4.483, 0.294], [-9.318, 1.793, 0.294], [-4.659, 4.483, 0.294], [-6.212, 1.793, 0.294], [-1.553, 4.483, 0.294], [-3.106, 1.793, 0.294], [-10.871, 4.483, 2.193], [0.0, 1.793, 2.193], [-7.765, 4.483, 2.193], [-9.318, 1.793, 2.193], [-4.659, 4.483, 2.193], [-6.212, 1.793, 2.193], [-1.553, 4.483, 2.193], [-3.106, 1.793, 2.193], [-9.318, 0.0, 2.781], [-10.871, 2.69, 2.781], [-6.212, 5.38, 2.781], [-7.765, 2.69, 2.781], [-3.106, 5.38, 2.781], [-4.659, 2.69, 2.781], [0.0, 0.0, 2.781], [-1.553, 2.69, 2.781], [-9.312, 0.003, 4.688], [-10.867, 2.689, 4.697], [-6.218, 5.383, 4.688], [-7.765, 2.696, 4.698], [-3.108, 5.378, 4.685], [-4.662, 2.689, 4.698], [0.002, -0.002, 4.686], [-1.553, 2.686, 4.677], [-10.863, 4.49, 5.26], [-0.005, 1.792, 5.256], [-7.765, 4.49, 5.281], [-9.311, 1.79, 5.275], [-4.667, 4.49, 5.26], [-6.219, 1.79, 5.275], [-1.553, 4.476, 5.249], [-3.102, 1.791, 5.256], [-1.553, 4.466, 7.15], [-10.857, 4.497, 7.17], [-4.672, 4.496, 7.17], [-0.011, 1.792, 7.168], [-3.094, 1.791, 7.169], [-9.308, 1.789, 7.198], [-6.221, 1.789, 7.199], [-7.764, 4.498, 7.209], [-4.654, 2.697, 7.698], [-10.875, 2.697, 7.698], [-3.096, 5.367, 7.721], [-0.01, 5.367, 7.719], [-1.552, 2.695, 7.745], [-7.765, 2.71, 7.772], [-6.211, 5.38, 7.795], [-9.318, 5.38, 7.795], [-4.632, 2.688, 9.592], [-10.899, 2.689, 9.592], [-3.085, 5.364, 9.615], [-0.023, 5.365, 9.613], [-7.765, 2.726, 9.698], [-1.554, 2.7, 9.714], [-9.315, 5.373, 9.764], [-6.217, 5.373, 9.765], [-12.393, 1.751, 10.173], [-3.137, 1.75, 10.174], [-9.344, 1.854, 10.203], [-6.187, 1.854, 10.204], [-10.949, 4.448, 10.275], [-4.583, 4.447, 10.276], [-1.554, 4.515, 10.406], [-7.766, 4.469, 10.501], [-1.55, 2.206, 12.042], [-9.792, 0.354, 12.118], [-5.739, 0.354, 12.117], [-10.002, 3.163, 12.382], [-5.531, 3.165, 12.384], [-0.068, 4.511, 12.549], [-3.04, 4.507, 12.553], [-7.766, 1.891, 13.0], [-3.717, 1.59, 13.342], [-11.813, 1.587, 13.346], [-7.766, 4.532, 13.445], [-1.554, 1.07, 14.622], [-5.887, 1.165, 14.704], [-9.643, 1.164, 14.706], [-1.553, 3.83, 14.702], [-9.951, 3.971, 14.886], [-5.58, 3.974, 14.888], [-11.915, 2.565, 15.928], [-3.616, 2.566, 15.928], [-7.764, 2.71, 15.96], [-11.933, 5.253, 16.219], [-3.599, 5.255, 16.222], [-7.765, 5.34, 16.346], [-9.891, 1.192, 17.371], [-1.554, 1.174, 17.33], [-5.642, 1.194, 17.372], [-9.867, 3.806, 17.591], [-1.551, 3.778, 17.495], [-5.666, 3.807, 17.594], [-11.943, 2.002, 18.793], [-3.589, 1.998, 18.798], [-7.768, 1.983, 18.717], [-11.941, 4.601, 18.998], [-3.589, 4.598, 18.992], [-7.769, 4.586, 18.998], [-9.857, 0.491, 20.054], [-1.551, 0.502, 20.075], [-5.681, 0.478, 20.052], [-9.842, 3.182, 20.396], [-1.548, 3.193, 20.412], [-5.699, 3.167, 20.393], [-11.898, 1.91, 21.482], [-3.626, 1.905, 21.483], [-7.781, 1.906, 21.447], [-11.896, 4.676, 21.73], [-3.605, 4.675, 21.713], [-7.79, 4.691, 21.682], [-9.84, 1.149, 22.926], [-1.546, 1.142, 22.889], [-5.713, 1.157, 22.902], [-9.828, 3.909, 23.138], [-1.539, 3.912, 23.147], [-5.711, 3.913, 23.049]]}, "structure_relaxed_in_r2scan": {"lattice_angstrom": [[0.0, 5.38, 0.0], [-12.424, 0.0, 0.0], [4.888, -0.851, 39.404]], "species": ["Rh", "Rh", "Rh", "Rh", "Rh", "Rh", "Sn", "Sn", "Sn", "Rh", "Rh", "Rh", "Rh", "Rh", "Sn", "Sn", "Rh", "Sn", "N", "N", "N", "N", "N", "N", "N", "N", "Al", "Al", "Al", "Al", "Al", "Al", "Al", "Al", "N", "N", "N", "N", "N", "N", "N", "N", "Al", "Al", "Al", "Al", "Al", "Al", "Al", "Al", "N", "N", "N", "N", "N", "N", "N", "N", "Al", "Al", "Al", "Al", "Al", "Al", "Al", "Al", "N", "N", "N", "N", "N", "N", "N", "N", "Al", "Al", "Al", "Al", "Al", "Al", "Al", "Al", "N", "N", "N", "N", "N", "N", "N", "N", "Al", "Al", "Al", "Al", "Al", "Al", "Al", "Al", "N", "N", "N", "N", "N", "N", "N", "N", "Al", "Al", "Al", "Al", "Al", "Al", "Al", "Al", "N", "N", "N", "N", "N", "N", "N", "N", "Al", "Al", "Al", "Al", "Al", "Al", "Al", "Al", "N", "N", "N", "N", "N", "N", "N", "N", "Al", "Al", "Al", "Al", "Al", "Al", "Al", "Al", "N", "N", "N", "N", "N", "N", "N", "N", "Al", "Al", "Al", "Al", "Al", "Al", "Al", "Al", "Rh", "Rh", "Rh", "Rh", "Rh", "Rh", "Rh", "Sn", "Sn", "Sn", "Rh", "Rh", "Rh", "Rh", "Sn", "Sn", "Sn", "Rh", "Rh", "Rh", "Rh", "Rh", "Rh", "Sn", "Sn", "Sn", "Rh", "Rh", "Rh", "Rh", "Rh", "Rh", "Sn", "Sn", "Sn", "Rh", "Rh", "Rh", "Rh", "Rh", "Rh", "Sn", "Sn", "Sn", "Rh", "Rh", "Rh", "Rh", "Rh", "Rh", "Sn", "Sn", "Sn"], "cartesian_positions_angstrom": [[-8.53, 3.495, -15.188], [-0.227, 3.449, -15.203], [-4.35, 3.5, -15.156], [-0.235, 0.792, -14.889], [-8.545, 0.825, -14.862], [-4.304, 0.825, -14.818], [-6.416, 2.108, -13.834], [-10.607, 2.111, -13.738], [-2.228, 2.118, -13.69], [-10.626, 4.704, -13.681], [-6.441, 4.761, -13.573], [-2.277, 4.721, -13.592], [-4.398, 2.754, -12.39], [-8.398, 2.74, -12.397], [-0.19, 0.104, -12.216], [-8.632, 0.038, -12.212], [-0.186, 2.839, -12.111], [-4.358, 0.081, -12.052], [-7.806, 2.69, -10.271], [-10.958, 2.696, -10.25], [-1.504, 2.688, -10.241], [-4.645, 2.694, -10.225], [-6.144, 5.368, -10.208], [-3.186, 5.375, -10.183], [-9.274, 5.381, -10.179], [-0.028, 0.02, -10.118], [-6.224, 1.789, -9.747], [-3.086, 1.81, -9.707], [-9.365, 1.831, -9.713], [-10.865, 4.459, -9.69], [-1.609, 4.456, -9.675], [-7.695, 4.453, -9.652], [-12.434, 1.819, -9.575], [-4.686, 4.428, -9.537], [-6.221, 1.8, -7.784], [-3.101, 1.798, -7.766], [-9.334, 1.805, -7.779], [-10.869, 4.486, -7.769], [-1.57, 4.481, -7.757], [-7.756, 4.48, -7.751], [-0.007, 1.794, -7.694], [-4.663, 4.468, -7.676], [-9.318, 0.009, -7.198], [-7.77, 2.685, -7.189], [-0.005, 5.37, -7.175], [-6.22, 0.014, -7.172], [-3.104, 0.01, -7.165], [-10.869, 2.697, -7.167], [-1.566, 2.694, -7.158], [-4.666, 2.666, -7.163], [-9.32, 0.003, -5.28], [-10.868, 2.694, -5.262], [-6.218, 5.385, -5.264], [-7.768, 2.688, -5.274], [-3.104, 5.384, -5.26], [-4.663, 2.679, -5.258], [-0.001, -0.007, -5.266], [-1.56, 2.692, -5.256], [-10.869, 4.485, -4.687], [-0.001, 1.792, -4.692], [-7.769, 4.483, -4.693], [-9.317, 1.793, -4.689], [-4.662, 4.482, -4.695], [-6.218, 1.793, -4.683], [-1.554, 4.484, -4.681], [-3.109, 1.793, -4.678], [-10.871, 4.483, -2.781], [0.0, 1.793, -2.781], [-7.765, 4.483, -2.781], [-9.318, 1.793, -2.781], [-4.659, 4.483, -2.781], [-6.212, 1.793, -2.781], [-1.553, 4.483, -2.781], [-3.106, 1.793, -2.781], [-9.318, 0.0, -2.193], [-10.871, 2.69, -2.193], [-6.212, 5.38, -2.193], [-7.765, 2.69, -2.193], [-3.106, 5.38, -2.193], [-4.659, 2.69, -2.193], [0.0, 0.0, -2.193], [-1.553, 2.69, -2.193], [-9.318, 0.0, -0.294], [-10.871, 2.69, -0.294], [-6.212, 5.38, -0.294], [-7.765, 2.69, -0.294], [-3.106, 5.38, -0.294], [-4.659, 2.69, -0.294], [0.0, 0.0, -0.294], [-1.553, 2.69, -0.294], [-10.871, 4.483, 0.294], [0.0, 1.793, 0.294], [-7.765, 4.483, 0.294], [-9.318, 1.793, 0.294], [-4.659, 4.483, 0.294], [-6.212, 1.793, 0.294], [-1.553, 4.483, 0.294], [-3.106, 1.793, 0.294], [-10.871, 4.483, 2.193], [0.0, 1.793, 2.193], [-7.765, 4.483, 2.193], [-9.318, 1.793, 2.193], [-4.659, 4.483, 2.193], [-6.212, 1.793, 2.193], [-1.553, 4.483, 2.193], [-3.106, 1.793, 2.193], [-9.318, 0.0, 2.781], [-10.871, 2.69, 2.781], [-6.212, 5.38, 2.781], [-7.765, 2.69, 2.781], [-3.106, 5.38, 2.781], [-4.659, 2.69, 2.781], [0.0, 0.0, 2.781], [-1.553, 2.69, 2.781], [-9.311, 0.007, 4.683], [-10.866, 2.693, 4.692], [-6.218, 5.386, 4.683], [-7.765, 2.7, 4.694], [-3.109, 5.382, 4.68], [-4.663, 2.693, 4.692], [0.003, 0.002, 4.68], [-1.553, 2.69, 4.67], [-10.862, 4.494, 5.262], [-0.004, 1.797, 5.258], [-7.765, 4.493, 5.286], [-9.311, 1.793, 5.278], [-4.668, 4.494, 5.262], [-6.219, 1.793, 5.278], [-1.553, 4.48, 5.248], [-3.101, 1.797, 5.258], [-1.553, 4.475, 7.136], [-10.858, 4.503, 7.161], [-4.671, 4.503, 7.161], [-0.012, 1.8, 7.158], [-3.094, 1.8, 7.158], [-9.308, 1.794, 7.19], [-6.221, 1.794, 7.19], [-7.765, 4.504, 7.202], [-4.653, 2.704, 7.706], [-10.876, 2.704, 7.705], [-3.094, 5.374, 7.728], [-0.012, 5.374, 7.728], [-1.553, 2.707, 7.76], [-7.765, 2.714, 7.781], [-6.21, 5.385, 7.811], [-9.319, 5.385, 7.811], [-4.627, 2.701, 9.581], [-10.902, 2.701, 9.581], [-3.079, 5.377, 9.603], [-0.027, 5.377, 9.603], [-7.765, 2.726, 9.686], [-1.553, 2.725, 9.69], [-9.318, 5.38, 9.754], [-6.212, 5.38, 9.754], [-12.398, 1.761, 10.166], [-3.13, 1.762, 10.166], [-9.351, 1.869, 10.217], [-6.178, 1.869, 10.218], [-10.97, 4.45, 10.297], [-4.559, 4.45, 10.298], [-1.553, 4.529, 10.434], [-7.764, 4.472, 10.489], [-1.552, 2.189, 12.016], [-9.819, 0.374, 12.106], [-5.713, 0.373, 12.107], [-9.982, 3.198, 12.422], [-5.55, 3.198, 12.423], [-0.044, 4.473, 12.594], [-3.064, 4.47, 12.597], [-7.766, 1.883, 13.032], [-3.707, 1.597, 13.324], [-11.824, 1.596, 13.327], [-7.767, 4.536, 13.422], [-1.554, 1.061, 14.63], [-5.883, 1.114, 14.699], [-9.647, 1.112, 14.699], [-1.552, 3.82, 14.759], [-9.902, 3.914, 14.959], [-5.629, 3.916, 14.958], [-11.899, 2.526, 15.953], [-3.631, 2.528, 15.951], [-7.766, 2.62, 16.03], [-11.92, 5.202, 16.278], [-3.609, 5.205, 16.278], [-7.766, 5.257, 16.365], [-9.869, 1.137, 17.378], [-1.552, 1.123, 17.327], [-5.662, 1.139, 17.377], [-9.857, 3.741, 17.65], [-1.551, 3.719, 17.541], [-5.674, 3.743, 17.646], [-11.934, 1.997, 18.793], [-3.594, 1.996, 18.79], [-7.766, 1.982, 18.767], [-11.935, 4.593, 19.029], [-3.593, 4.592, 19.023], [-7.767, 4.587, 19.043], [-9.858, 0.5, 20.074], [-1.551, 0.506, 20.079], [-5.675, 0.492, 20.066], [-9.84, 3.185, 20.437], [-1.549, 3.189, 20.436], [-5.695, 3.175, 20.427], [-11.902, 1.908, 21.487], [-3.623, 1.908, 21.482], [-7.773, 1.915, 21.476], [-11.904, 4.676, 21.75], [-3.61, 4.678, 21.74], [-7.776, 4.703, 21.73], [-9.846, 1.138, 22.929], [-1.551, 1.144, 22.892], [-5.696, 1.134, 22.911], [-9.829, 3.903, 23.158], [-1.543, 3.917, 23.192], [-5.702, 3.9, 23.096]]}}], "notes_on_the_results": {"notes": ["the search could add or remove atoms at the chemical potentials given, as if from a reservoir, and the interface energy includes what that gained; had the two crystals been their only source, with pure elements left over, the same cells would give 2.32 J/m², or less if those elements reacted in turn"]}, "run_times": ["structure search with the learned potential PET-MAD, 2 runs (153 to 215 atoms): 872 to 1,255 s each on 16 vCPUs (AMD EPYC).", "r²SCAN relaxation in our DFT code, 2 runs (153 to 215 atoms): 211 to 657 s each on 16 vCPUs (AMD EPYC).", "r²SCAN single point in our DFT code (153 atoms): 635 s on 16 vCPUs (AMD EPYC).", "r²SCAN single point in our DFT code (215 atoms): 238 s on 16 vCPUs (AMD EPYC)."]}